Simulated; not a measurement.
{"material": "Pm-3m NdZn(110) on P-3m1 Sb₂Te(0001)", "family": "joints between two conductors", "design": {"substrate": "Sb2Te", "film": "NdZn", "fit": 1}, "method": "One abrupt interface between two stoichiometric slabs in vacuum, at 0 K, with the film strained to the substrate. Indices are on the axes of each space group's standard setting. Each crystal was relaxed beforehand in r²SCAN+rVV10 in VASP. The learned potential PET-MAD ranked its faces and endings, and with D3 chose the arrangement, and but for magnetic metals and some other magnets set the film's thinning and inner displacements and each slab's far face, which DFT holds as they are. r²SCAN+rVV10 in our DFT code (PAW, 480 eV, dipole correction) relaxed up to 6 Å on each side of the interface, and the same atoms of each slab alone, for up to three pairs of endings. The values are those of the pair with the highest work of separation less the cost of its two cuts, which is the potential's less what the bare slabs gain in DFT.", "check_against_measurements": {"summary": "The works were compared with published values for 30 pairs. The 6 pairs of solid elements, whose values rest on estimated surface energies, were 0.27 J/m² off (root mean square), but the 24 of a metal on a carbide, nitride or boride, mostly measured as liquid drops and then raised by 28% (the median by which the solid metals' calculated surface energies exceed their liquids' measured surface tensions), were 1.3 J/m² too high on average, and their differences hardly beat predicting none (1.15 against 1.26 J/m²). The work functions of 41 faces, nearly all of elements, were 0.31 eV off, and 0.11 eV too low on average. Works between other compounds, and the distance, are unchecked. About a fifth of the library was added after this comparison: most of its magnets, ordered alloys and semimetals, every crystal of over 24 atoms, and those with Pr, Nd or a noble gas.", "properties": {"work of separation": {"bar": "missed, with an error in a change of 1.18 J/m², against a bar of 0.45 and 1.44 for predicting no change", "least_change_taken_as_resolved": "1.45 J/m²"}, "contact potential": {"bar": "missed, with an error in a change of 0.41 eV, against a bar of 0.30 and 0.82 for predicting no change", "least_change_taken_as_resolved": "0.45 eV"}}}, "warnings": ["The 4f electrons of Nd are held in the core, as for a trivalent atom, by pslibrary's PAW files with an added f projector that was set by agreement with VASP.", "Nothing tests whether the two crystals would react, or whether this interface could be grown. Other faces, endings or oxygen contents can give very different values."], "caution": "Some of these results are doubtful; see the notes after them.", "substrate": {"formula": "Sb2Te", "space_group": "P-3m1", "lattice_lengths_A": [4.316, 4.316, 17.768], "face": "(0001)", "cells_in_the_ending": 1, "outer_planes_before_relaxing": "Te, Sb at 1.7 Å", "bare_work_function_eV": 4.39}, "film": {"formula": "NdZn", "space_group": "Pm-3m", "lattice_lengths_A": [3.652, 3.652, 3.652], "face": "(110)", "cells_in_the_ending": 1, "outer_planes_before_relaxing": "NdZn, NdZn at 2.6 Å", "note": "The lattice lengths are the unstrained crystal's, and the bare levels the strained film's.", "bare_work_function_eV": 3.33}, "fit": "6 cells of NdZn(110) on 7 of Sb₂Te(0001), with [001] along [1-100], in 112.9 Å² and 123 atoms; the film is strained by +2.3% and −2.5% in the plane and −0.3% along its normal", "values": {"work_of_separation_J_per_m2": 1.75, "shortest_distance_across_A": 2.6, "contact_potential_eV": -1.06}, "standard_errors": {}, "definitions": {"work_of_separation_J_per_m2": "The energy to part the interface into two relaxed slabs, with the film still strained.", "shortest_distance_across_A": "The shortest distance between an atom of the substrate and one of the film.", "contact_potential_eV": "The film's work function less the substrate's, on the bare faces that join."}, "search": ["the learned potential PET-MAD, with D3's dispersion, relaxed 32 placings of 2 pairs of endings, and has a work of separation of 1.92 J/m² for this one", "Sb₂Te ends, before relaxing and in one cell of its face, in Te, Sb at 1.7 Å", "NdZn ends, before relaxing and in one cell of its face, in NdZn, NdZn at 2.6 Å", "the potential has no spin, and was given La in place of Nd"], "other_endings": ["in the same DFT with Sb₂Te ending in Sb, Sb at 1.5 Å, which ranks 0.36 J/m² behind: contact potential −0.98 eV and work of separation 1.40 J/m² (its joined cell's furthest atom, of Sb, moved 1.55 Å; less sure, for a rearranged joined cell and a slab that may have changed form)"], "bonding": "shortest distance across 2.60 Å (Zn–Te, the film's atom first); contacts within 1.17 times their covalent radii and 0.7 Å of both atoms' shortest: Zn–Te 5.3 per nm² at 2.60–2.91 Å, Nd–Te 15.1 per nm² at 3.07–3.33 Å, Nd–Sb 3.5 per nm² at 3.14–3.57 Å", "structure": {"cell_A": [[0.0, 7.475, 0.0], [-15.105, -3.738, 0.0], [0.0, 0.0, 43.2]], "symbols": "Sb Sb Sb Sb Te Sb Te Sb Te Sb Sb Sb Sb Te Sb Te Sb Te Sb Sb Sb Sb Te Sb Te Sb Te Sb Sb Sb Sb Te Sb Te Sb Te Sb Sb Sb Sb Te Sb Te Sb Te Sb Sb Sb Sb Te Sb Te Sb Te Sb Sb Sb Sb Te Sb Te Sb Te Nd Zn Nd Zn Nd Zn Nd Zn Nd Zn Nd Zn Nd Zn Nd Zn Nd Zn Nd Zn Nd Zn Nd Zn Nd Zn Nd Zn Nd Zn Nd Zn Nd Zn Nd Zn Nd Zn Nd Zn Nd Zn Nd Zn Nd Zn Nd Zn Nd Zn Nd Zn Nd Zn Nd Zn Nd Zn Nd Zn", "substrate_atoms": 63, "positions_from_the_learned_potential_A": [[-12.94, 0.0, 7.06], [-12.94, 2.5, 8.58], [-10.79, 1.24, 10.88], [-12.95, -0.0, 12.39], [-12.95, 2.49, 14.94], [-10.79, 1.25, 16.63], [-12.95, -0.04, 18.64], [-12.92, 2.5, 20.26], [-10.57, 0.47, 23.27], [-8.63, 0.0, 7.06], [-8.63, 2.5, 8.58], [-6.48, 1.24, 10.88], [-8.63, 0.0, 12.39], [-8.63, 2.49, 14.94], [-6.47, 1.25, 16.63], [-8.63, 0.02, 18.56], [-7.78, 2.14, 20.5], [-5.91, 1.86, 24.38], [-10.78, 3.74, 7.06], [-10.78, -1.24, 8.58], [-8.64, 4.98, 10.88], [-10.79, 3.74, 12.39], [-10.79, -1.25, 14.94], [-8.63, 4.98, 16.63], [-10.79, 3.73, 18.69], [-10.38, -1.31, 20.58], [-7.88, 5.46, 21.97], [-4.31, 0.0, 7.06], [-4.31, 2.5, 8.58], [-2.16, 1.24, 10.88], [-4.32, 0.0, 12.39], [-4.32, 2.49, 14.94], [-2.16, 1.25, 16.63], [-4.34, 0.04, 18.39], [-3.12, 1.08, 21.83], [-15.07, -3.17, 23.36], [-6.47, 3.74, 7.06], [-6.47, -1.24, 8.58], [-4.32, 4.98, 10.88], [-6.47, 3.74, 12.39], [-6.47, -1.25, 14.94], [-4.32, 4.98, 16.63], [-6.46, 3.76, 18.55], [-5.68, 0.16, 20.9], [-4.25, 4.47, 22.57], [-15.1, -3.73, 7.06], [-15.1, -1.24, 8.58], [-12.95, -2.49, 10.88], [0.0, 0.0, 12.39], [0.0, 2.49, 14.94], [-12.95, -2.49, 16.63], [-0.05, 7.43, 18.69], [-0.74, 2.24, 20.54], [-11.47, 4.18, 22.6], [-2.15, 3.74, 7.06], [-2.15, 6.24, 8.58], [-0.0, 4.98, 10.88], [-2.16, 3.74, 12.39], [-2.16, 6.23, 14.94], [0.0, 4.98, 16.63], [-2.18, 3.65, 18.48], [-2.3, 5.92, 21.05], [-15.08, 0.46, 23.29], [-12.83, -1.38, 36.14], [-10.31, 4.22, 35.73], [-10.31, -1.4, 33.22], [-12.83, 4.22, 33.64], [-12.83, -1.39, 30.67], [-10.31, 4.22, 30.67], [-10.7, -1.32, 28.31], [-12.87, 3.92, 27.52], [-12.82, -1.37, 24.75], [-10.31, 4.59, 25.86], [-7.79, -1.38, 36.14], [-5.27, 4.22, 35.73], [-5.28, 6.08, 33.22], [-7.8, 4.22, 33.64], [-7.8, -1.39, 30.67], [-5.28, 4.22, 30.67], [-4.93, 5.97, 28.23], [-7.85, 4.75, 27.58], [-7.81, -0.79, 25.07], [-5.0, 4.8, 25.5], [-2.76, 6.09, 36.14], [-0.24, 4.22, 35.73], [-0.24, 6.08, 33.22], [-2.76, 4.22, 33.64], [-2.76, 6.09, 30.67], [-0.24, 4.22, 30.67], [-0.51, 6.09, 28.24], [-2.71, 3.85, 27.42], [-2.26, 6.17, 24.35], [-0.14, 4.21, 26.0], [-12.83, 2.35, 36.14], [-10.31, 0.48, 35.73], [-10.31, 2.34, 33.22], [-12.83, 0.48, 33.64], [-12.83, 2.35, 30.67], [-10.31, 0.48, 30.67], [-10.02, 2.49, 28.04], [-12.85, 0.9, 27.54], [-12.92, 2.35, 24.75], [-10.49, 0.44, 25.97], [-7.79, 2.35, 36.14], [-5.27, 0.48, 35.73], [-5.28, 2.34, 33.22], [-7.8, 0.48, 33.64], [-7.8, 2.35, 30.67], [-5.28, 0.48, 30.67], [-5.62, 2.38, 27.64], [-7.88, 0.16, 27.99], [-8.76, 2.99, 23.72], [-4.7, -0.01, 25.81], [-2.76, 2.35, 36.14], [-0.24, 0.48, 35.73], [-0.24, 2.34, 33.22], [-2.76, 0.48, 33.64], [-2.76, 2.35, 30.67], [-0.24, 0.48, 30.67], [-15.09, -1.36, 28.31], [-2.72, 0.87, 27.43], [-2.5, 2.45, 24.67], [-0.16, 0.56, 26.04]], "relaxed_positions_A": [[-12.94, 0.0, 7.06], [-12.94, 2.5, 8.58], [-10.79, 1.24, 10.88], [-12.95, 0.0, 12.39], [-12.95, 2.49, 14.94], [-10.79, 1.25, 16.63], [-12.95, 0.02, 18.73], [-12.91, 2.47, 20.21], [-10.77, 0.53, 23.09], [-8.63, 0.0, 7.06], [-8.63, 2.5, 8.58], [-6.48, 1.24, 10.88], [-8.63, 0.0, 12.39], [-8.63, 2.49, 14.94], [-6.47, 1.25, 16.63], [-8.63, 0.01, 18.65], [-7.79, 2.15, 20.49], [-5.9, 1.76, 24.28], [-10.78, 3.74, 7.06], [-10.78, -1.24, 8.58], [-8.64, 4.98, 10.88], [-10.79, 3.74, 12.39], [-10.79, -1.25, 14.94], [-8.63, 4.98, 16.63], [-10.78, 3.7, 18.71], [-10.19, -1.43, 20.81], [-7.73, 5.35, 22.1], [-4.31, 0.0, 7.06], [-4.31, 2.5, 8.58], [-2.16, 1.24, 10.88], [-4.32, 0.0, 12.39], [-4.32, 2.49, 14.94], [-2.16, 1.25, 16.63], [-4.34, 0.03, 18.38], [-3.07, 1.12, 21.85], [-15.0, -3.1, 23.3], [-6.47, 3.74, 7.06], [-6.47, -1.24, 8.58], [-4.32, 4.98, 10.88], [-6.47, 3.74, 12.39], [-6.47, -1.25, 14.94], [-4.32, 4.98, 16.63], [-6.43, 3.8, 18.48], [-5.64, 0.31, 20.91], [-4.24, 4.49, 22.69], [-15.1, -3.73, 7.06], [-15.1, -1.24, 8.58], [-12.95, -2.49, 10.88], [0.0, 0.0, 12.39], [0.0, 2.49, 14.94], [-12.95, -2.49, 16.63], [-0.06, 7.41, 18.75], [-0.68, 2.23, 20.54], [-11.37, 4.26, 22.91], [-2.15, 3.74, 7.06], [-2.15, 6.24, 8.58], [-0.0, 4.98, 10.88], [-2.16, 3.74, 12.39], [-2.16, 6.23, 14.94], [0.0, 4.98, 16.63], [-2.18, 3.66, 18.48], [-2.37, 5.95, 21.14], [-14.97, 0.5, 23.25], [-12.86, -1.3, 36.01], [-10.34, 4.31, 35.61], [-10.34, -1.31, 33.1], [-12.86, 4.3, 33.51], [-12.86, -1.3, 30.55], [-10.34, 4.3, 30.55], [-10.56, -1.26, 28.02], [-12.94, 4.17, 27.52], [-12.87, -1.28, 24.93], [-10.32, 4.51, 25.61], [-7.82, -1.3, 36.01], [-5.31, 4.31, 35.61], [-5.31, 6.16, 33.1], [-7.83, 4.3, 33.51], [-7.83, -1.3, 30.55], [-5.31, 4.3, 30.55], [-5.1, 6.08, 28.05], [-7.85, 4.63, 27.66], [-7.64, -0.92, 25.16], [-4.77, 4.92, 25.45], [-2.79, 6.18, 36.01], [-0.27, 4.31, 35.61], [-0.27, 6.16, 33.1], [-2.79, 4.3, 33.51], [-2.79, 6.17, 30.55], [-0.27, 4.3, 30.55], [-0.43, 6.17, 28.03], [-2.73, 4.09, 27.26], [-2.1, 6.2, 24.32], [-0.17, 4.22, 25.89], [-12.86, 2.44, 36.01], [-10.34, 0.57, 35.61], [-10.34, 2.43, 33.1], [-12.86, 0.57, 33.51], [-12.86, 2.43, 30.55], [-10.34, 0.57, 30.55], [-10.24, 2.51, 27.89], [-12.93, 0.75, 27.55], [-12.94, 2.41, 24.88], [-10.32, 0.56, 25.72], [-7.82, 2.44, 36.01], [-5.31, 0.57, 35.61], [-5.31, 2.43, 33.1], [-7.83, 0.57, 33.51], [-7.83, 2.43, 30.55], [-5.31, 0.57, 30.55], [-5.52, 2.45, 27.48], [-7.89, 0.4, 27.96], [-8.73, 2.77, 23.67], [-4.55, 0.05, 25.68], [-2.79, 2.44, 36.01], [-0.27, 0.57, 35.61], [-0.27, 2.43, 33.1], [-2.79, 0.57, 33.51], [-2.79, 2.43, 30.55], [-0.27, 0.57, 30.55], [-15.29, -1.28, 28.16], [-2.71, 0.82, 27.32], [-2.47, 2.47, 24.63], [-0.17, 0.68, 25.92]], "largest_force_eV_per_A": 0.039}, "notes_on_the_results": {"known_limit": "The crystals have begun to react or mix, which the values include, where atoms have lost at least half of their shortest bonds to their own crystal and are bonded to the other: 1 Te of Sb₂Te (from Sb to Zn) and 1 Nd of NdZn (from Zn to Te).", "warnings": ["The joined cell has rearranged, moving an atom of Te in Sb₂Te by 2.6 Å and an atom of Nd in NdZn by 2.0 Å, and another search could end elsewhere.", "In the joined cell, through much of the slab of Sb₂Te, some distances between neighbours have changed by about 0.7 Å beyond any strain, so it may no longer have the structure that is named.", "In the joined cell, through much of the slab of NdZn, some distances between neighbours have changed by about 0.4 Å beyond any strain, so it may no longer have the structure that is named."]}, "run_times": ["structure search with the learned potential PET-MAD and D3 (123 atoms): 279 s on 16 vCPUs (Intel Xeon).", "r²SCAN+rVV10 relaxation of a slab in our DFT code, 4 runs (63 to 123 atoms): 36 to 518 s each on 16 vCPUs (AMD EPYC).", "r²SCAN+rVV10 single point of a slab in our DFT code, 5 runs (60 to 123 atoms): 72 to 488 s each on 16 vCPUs (AMD EPYC, Intel Xeon).", "r²SCAN+rVV10 relaxation of a slab in our DFT code (60 atoms): 150 s on 16 vCPUs (AMD EPYC)."]}